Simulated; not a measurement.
{"formula": "Cu2HgSiTeS3", "space_group": "Cm", "property": "spontaneous polarisation and its reversal", "method": {"name": "r²SCAN, with a search for a non-polar structure from which the Berry phase could be followed, at 0 K", "program": "The DFT code, with our own scripts for that search", "known_error": "The error of these figures isn't known, since our tests against measurement counted no such run."}, "notes": ["Of four far references that were found, DFT was given only the two that a learned potential, PET-OMat, chose after relaxing each itself. No value here is the potential's.", "References were sought only in the crystal's primitive cell. An antipolar order that needs a larger cell wasn't tried, and could lie far lower, even below the crystal.", "The search can miss a real ferroelectric, as in our tests it did NaNO₂, which reverses by turning its groups.", "The values leave out spin–orbit coupling.", "The remaining notes are on the crystal's structure and ground state.", "r²SCAN puts Cu's and Ag's filled d levels too high, so such a compound's gap is typically 0.6 to 1.1 eV too narrow, and can close."], "caution": "Some of these results are doubtful; see the notes after them.", "values": {"spontaneous_polarisation_μC_per_cm2": null, "switching_barrier_upper_bound_meV_per_atom": null, "polar_well_depth_upper_bound_meV_per_atom": null, "ideal_switching_field_upper_bound_MV_per_cm": null}, "structure": {"cell": {"a": 8.026, "b": 7.975, "c": 6.559, "beta": 125.86}, "sites": [["Cu", "4b", 0, 0.2242, 0], ["Hg", "2a", 0.4974, 0, 0.4831], ["Si", "2a", 0.9566, 0, 0.454], ["Te", "2a", 0.341, 0, 0.7563], ["S", "2a", 0.8876, 0, 0.7272], ["S", "4b", 0.348, 0.2834, 0.2122]], "relaxed_in": "r²SCAN", "starting_structure": "a calculated one from the Open Quantum Materials Database"}, "ground_state": {"method": "r²SCAN", "program": "dft", "energy_above_hull_meV_per_atom": 91, "magnetic_order": "none"}, "notes_on_the_results": {"notes": ["This run failed a check, so its figures are only in these notes, as calculated, and aren't given as values. The non-polar structure that was found is so distant that, without a firm path to it, it says little of the polar well.", "No polarisation or barrier is given. The reference is a non-polar structure halfway to the reversed crystal, but it has no gap, or one under 0.15 eV, in r²SCAN (whose gaps are usually too narrow). Each atom is taken straight to a nearby place of its kind in the reversed copy, so routes on which a group turns far, and most on which layers slide, aren't tried.", "Relaxed with its symmetry held, the reference has space group P-1, and came out 443 meV per atom above the crystal.", "With its own axes and origin, it has a = 5.532 Å, b = 5.625 Å, c = 6.271 Å, alpha = 109.43°, beta = 109.08° and gamma = 92.73°, with Cu at 1a (0, 0, 0), Cu at 1e (0.5, 0.5, 0), Hg at 1f (0.5, 0, 0.5), Si at 1g (0, 0.5, 0.5), Te at 1b (0, 0, 0.5), S at 1h (0.5, 0.5, 0.5) and S at 2i (0.1542, 0.6552, 0.8936).", "The reference lies so high that it says little of how firmly the crystal is polar, and no depth is given for the polar well.", "The search found only far references, which take a large shear, or a shift of over 1.2 Å for some atom or 0.56 Å as a root mean square. A real crystal may well not switch by so long a route."]}, "run_times": {"this_property": ["The learned potential PET-OMat, screening of polarisation-switching paths (8 atoms, 4 paths): 24 s on 4 vCPUs (AMD EPYC).", "r²SCAN relaxation, 6 runs (8 atoms): from 22 s (120 k-points, 10 steps) to 52 s (588 k-points, 6 steps) on 16 vCPUs (Intel Xeon), summing to 3.9 min.", "r²SCAN single point, 2 runs (8 atoms): 22 s (588 k-points) and 23 s (567 k-points) on 16 vCPUs (Intel Xeon).", "Together these used 76 vCPU-minutes."]}}